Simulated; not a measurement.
{"formula": "Al2Si2O5(OH)4", "space_group": "Cc", "property": "one free layer's structure and bands, and the energy to peel it off the crystal", "method": {"name": "r²SCAN+rVV10", "program": "dft", "known_error": "In our tests its exfoliation energies lay within the wide scatter of measurements for three crystals and 35% under the one measurement for a fourth, the gaps of 11 monolayers were on average a fifth narrower than tunnelling spectra give on a substrate (which itself narrows them), and the ionisation energies of three dichalcogenides were within 0.15 eV of the usual values on a substrate, so that with the narrow gaps their affinities came out 0.4 to 0.6 eV too large, while wide-gap BN's ionisation energy was 1.5 eV too small."}, "notes": ["The layers touch through hydrogen atoms and may be held by hydrogen bonds, which hold none of the crystals in our tests.", "A layer's two faces differ, and the crystal's layers all point one way, so the free layer's energy includes that of the field across it, which the crystal lacks.", "Here k is in the reciprocal vectors of the layer's cell.", "The layer is polar, so its ionisation energies and affinities are for its lower face and then its upper one, by the heights in its structure.", "The layer's values leave out spin–orbit coupling.", "The shortest contact between the crystal's layers is H–O.", "The layer was relaxed with about 14 Å of vacuum between its images, keeping its symmetry, and wasn't tested for distortions or unstable vibrations. Its cell is converged to about 0.3% by its stress, with any steps made between relaxations in fixed cells.", "The space group and the ground state are the bulk crystal's, as are the sizes of the errors in the later notes, though their warnings about the method hold for the layer too.", "The remaining notes are on the crystal's structure and ground state.", "The gap in r²SCAN+rVV10 is typically 20 to 30% too narrow, by our tests."], "caution": "Some of these results are doubtful; see the notes after them.", "values": {"exfoliation_energy_meV_per_Å2": 32.4, "exfoliation_energy_meV_per_atom": 44, "exfoliation_energy_without_relaxing_the_layer_meV_per_Å2": 64.3, "layer_band_gap_eV": 5.8, "layer_gap_is_direct": false, "layer_least_direct_gap_eV": 5.98, "layer_valence_top_at": "k = (0, 0.5)", "layer_conduction_bottom_at": "Γ", "layer_ionisation_energy_eV": [6.69, 8.59], "layer_electron_affinity_eV": [0.88, 2.79], "layer_step_in_vacuum_level_eV": 1.9, "layer_magnetic_order": "none", "layer_thickness_between_outermost_nuclei_Å": 5.25, "layer_strain_when_freed_percent": {"least": -1.6, "greatest": 0.3}, "layer_spacing_in_the_crystal_Å": 7.08, "shortest_contact_between_layers_Å": 1.93}, "structure": {"free_layer": {"layer_group_in_its_standard_setting": "p1", "cell": {"a": 5.138, "b": 5.068, "gamma": 119.65}, "columns": ["element", "x", "y", "height_Å"], "atoms": [["Al", 0.0939, 0.1874, -0.691], ["Al", 0.7564, 0.5173, -0.683], ["H", 0.4303, 0.4475, -2.625], ["H", 0.1976, 0.8151, -2.006], ["H", 0.6377, 0.025, -1.897], ["H", 0.2001, 0.6333, 0.806], ["Si", 0.7821, 0.8694, 2.001], ["Si", 0.4364, 0.2108, 2.007], ["O", 0.0384, 0.8486, -1.716], ["O", 0.8003, 0.2237, -1.691], ["O", 0.4259, 0.488, -1.69], ["O", 0.0405, 0.4694, 0.323], ["O", 0.8073, 0.8539, 0.382], ["O", 0.4237, 0.2377, 0.383], ["O", 0.5334, 0.9625, 2.388], ["O", 0.1068, 0.1005, 2.613], ["O", 0.6701, 0.5362, 2.625]], "relaxed_in": "r²SCAN+rVV10"}, "bulk_crystal": {"cell": {"a": 5.14, "b": 8.928, "c": 14.252, "beta": 96.56}, "sites": [["Al", "4a", 0, 0.0846, 0], ["Al", "4a", 0.0053, 0.2503, 0.499], ["H", "4a", 0.1226, 0.2459, 0.8694], ["H", "4a", 0.1421, 0.0803, 0.3716], ["H", "4a", 0.1085, 0.4427, 0.3748], ["H", "4a", 0.4311, 0.1784, 0.574], ["Si", "4a", 0.4069, 0.1009, 0.1923], ["Si", "4a", 0.4194, 0.4296, 0.1932], ["O", "4a", 0.099, 0.0817, 0.4356], ["O", "4a", 0.1523, 0.4939, 0.2282], ["O", "4a", 0.1602, 0.0327, 0.2406], ["O", "4a", 0.173, 0.3913, 0.4317], ["O", "4a", 0.1742, 0.2262, 0.9353], ["O", "4a", 0.3374, 0.2719, 0.5755], ["O", "4a", 0.3422, 0.1108, 0.0799], ["O", "4a", 0.4114, 0.4209, 0.0805], ["O", "4a", 0.4651, 0.2642, 0.2402]], "relaxed_in": "r²SCAN+rVV10", "starting_structure": "a measured one from the Crystallography Open Database"}}, "ground_state": {"method": "r²SCAN+rVV10", "program": "dft", "energy_above_hull_meV_per_atom": 10, "magnetic_order": "none"}, "notes_on_the_results": {"notes": ["The layer changes its shape when it's freed, with atoms moving by up to 0.7 Å.", "Where the edges lie is less sure than the gap, since other valleys may come close.", "The layer's gap in HSE06 isn't given, since that is set up only for a layer with a gap of its own whose two faces' vacuum levels differ by under 0.5 eV."]}, "run_times": {"this_property": ["r²SCAN+rVV10 single point, 15 runs (34 atoms, 50 k-points): 7 to 16 s each on 16 vCPUs, summing to 3.0 min.", "r²SCAN+rVV10 single point, 2 runs (17 atoms, 25 k-points, cell with vacuum): 15 to 17 s each on 4 vCPUs (AMD EPYC).", "r²SCAN+rVV10 relaxation in a fixed cell, 11 runs: from 11 s (17 atoms, 25 k-points, cell with vacuum, 5 steps) to 37 s (34 atoms, 50 k-points, 12 steps) on 16 vCPUs (AMD EPYC), summing to 4.1 min.", "r²SCAN+rVV10 single point with band energies, 4 runs (17 atoms, 25 k-points, cell with vacuum): from 8 s (bands at 17 k-points) to 15 s (bands at 69 k-points) on 16 vCPUs (AMD EPYC), summing to 45 s.", "Together these used 2.1 vCPU-hours."]}}